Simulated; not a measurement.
{"formula": "Ba2PdAsH", "space_group": "P2_1/m", "property": "electric field gradients and quadrupole couplings", "method": {"name": "r²SCAN+rVV10", "program": "dft", "known_error": "In our tests on 74 crystals, 83 quadrupole couplings of various elements lay typically 10% from the measured ones, and within 25% four times in five, though small ones can be far off."}, "notes": ["The gradients are for atoms at rest. Vzz is the tensor's principal value of largest size. A coupling is the size of eQVzz/h, for the isotope's tabulated quadrupole moment Q (Stone, IAEA, INDC(NDS)-0833, 2021). A site's number counts its element's sites in the structure's order.", "Our tests had no ²H."], "caution": "The crystal's structure or ground state is in some doubt; see the notes after the results.", "structure": {"cell": {"a": 6.792, "b": 4.557, "c": 8.82, "beta": 107.89}, "sites": [["Ba", "2e", 0.2242, 0.25, 0.4149], ["Ba", "2e", 0.2494, 0.25, 0.9551], ["Pd", "2e", 0.5673, 0.25, 0.7644], ["As", "2e", 0.6578, 0.25, 0.2935], ["H", "2e", 0.8332, 0.25, 0.8411]], "relaxed_in": "r²SCAN+rVV10", "starting_structure": "a calculated one from the Alexandria database"}, "values": {"sites": {"Ba1": {"Vzz_1e21_V_per_m2": 1.82, "asymmetry": 0.22, "isotope": "137Ba", "quadrupole_coupling_size_MHz": 10.4, "highest_NQR_line_MHz": 5.23}, "Ba2": {"Vzz_1e21_V_per_m2": 6.37, "asymmetry": 0.39, "isotope": "137Ba", "quadrupole_coupling_size_MHz": 36.4, "highest_NQR_line_MHz": 18.6}, "Pd": {"Vzz_1e21_V_per_m2": null}, "As": {"Vzz_1e21_V_per_m2": -8.36, "asymmetry": 0.29, "Vzz_axis": "along c", "isotope": "75As", "quadrupole_coupling_size_MHz": 62.9, "highest_NQR_line_MHz": 31.9}, "H": {"Vzz_1e21_V_per_m2": 0.76, "asymmetry": 0.09, "isotope": "2H", "quadrupole_coupling_size_MHz": 0.053, "highest_NQR_line_MHz": 0.041}}}, "ground_state": {"method": "r²SCAN+rVV10", "program": "dft", "energy_above_hull_meV_per_atom": 15, "magnetic_order": "none"}, "notes_on_the_results": {"notes": ["In 10²¹ V/m², Vzz comes out as +26.6 (asymmetry 0.04) at Pd. That isn't given as a value, since it's what is left of large parts that cancel, on which our codes have disagreed.", "By Löwdin's projections, As's p orbital along the axis of Vzz holds 1.38 electrons, and the two across it 1.29 each on average. These counts move charge from anions to cations, so they compare only between sites with like neighbours, and to about 0.03 electron. In our tests an imbalance of under 0.2 electron followed the gradient poorly.", "The remaining notes are on the crystal's structure and ground state.", "In r²SCAN+rVV10, a gap as narrow as this crystal's is often half the real one, or less."]}, "run_times": {"this_property": ["r²SCAN+rVV10 single point with electric field gradients (10 atoms, 144 k-points): 39 s on 4 vCPUs (Intel Xeon).", "r²SCAN+rVV10 single point (10 atoms, 144 k-points): 53 s on 4 vCPUs (Intel Xeon).", "Together these used 6.1 vCPU-minutes."]}}